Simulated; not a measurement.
{"formula": "CsSmS2", "space_group": "R-3m", "property": "Bader charges", "method": {"name": "r²SCAN+rVV10, with Bader's analysis of the density", "program": "our DFT code", "known_error": "In our tests on ten compounds of lanthanides with 4f in the core, our DFT code's charge on the lanthanide was 0.03 to 0.08 e higher than VASP's, and no other element's differed by more."}, "notes": ["A Bader charge is not an oxidation state: in a salt it's usually smaller, and in an alloy it also counts how the atoms share the space.", "Our own script averages the atoms' charges, and gives any maximum of the density on a bond between two like atoms of a non-metal or metalloid to those atoms.", "The remaining notes are on the crystal's structure and ground state.", "Sm is calculated as trivalent, with its 4f electrons held in the core, so their moment and levels are left out. Its PAW file is pslibrary's, regenerated with an added f projector that was set by agreement with VASP.", "Sm's empty 4f level may really lie below the conduction band, and narrow the gap.", "The gap in r²SCAN+rVV10 is usually too narrow, unless a real 4f level lies inside it."], "structure": {"cell": {"a": 4.146, "c": 24.129}, "sites": [["Cs", "3a", 0, 0, 0], ["Sm", "3b", 0, 0, 0.5], ["S", "6c", 0, 0, 0.2288]], "relaxed_in": "r²SCAN+rVV10", "starting_structure": "a calculated one from the Materials Project"}, "values": {"mean_charges_e": {"Cs": 0.79, "Sm": 1.96, "S": -1.37}, "mean_basin_volumes_Å3": {"Cs": 35.8, "Sm": 18.1, "S": 32.9}}, "ground_state": {"method": "r²SCAN+rVV10", "program": "our DFT code", "energy_above_hull_meV_per_atom": 0, "magnetic_order_without_4f_moments": "none"}, "run_times": {"this_property": ["Our DFT code, r²SCAN+rVV10 single point with Bader charges (4 atoms, 392 k-points): 10 s on 4 vCPUs (AMD EPYC)."]}}